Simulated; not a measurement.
{"material": "amorphous SiO₂/largely crystalline HfO₂ with an oxide layer of 50% Mg and 50% Po, at 10.9×10¹⁴ cations/cm²", "family": "thinner and thicker dipole layers between amorphous silica and largely crystalline hafnia", "design": {"dopant": "Mg", "codopant": "Po", "share": 50, "cations": 12}, "added_cations_1e14_per_cm2": {"Mg": 5.44, "Po": 5.44}, "method": "Learned potentials made this structure. NEP89 quenched the two films, and PET-MAD relaxed them, and then, with every mass set to 25 u, melted the middle of the stack at 5000 K, held it at 3200 K for 4.5 ps, cooled it to 1400 K in 9 ps and then to 100 K, and relaxed it. r²SCAN at 500 eV (PAW, Γ point, dipole correction) then relaxed it for up to 12 steps, towards 0.12 eV/Å. Atoms tagged 0 stayed where the potentials put them, and those tagged 2 moved as one body. The undoped stacks' and crystalline oxides' values were calculated beforehand in the DFT code, with the same PAW files. A threshold shift is the vacuum step of a blank, which is the same stack with a layer of HfO₂, less this stack's. The blank's layer has as many cations as this one. What HSE06 adds to the blank is taken from a blank with eight. No cell was tested for whether bonds still join the silica to the hafnia.", "check_against_measurements": "At this dose the method failed its check. With La, Al and Y, mean shifts from the blank were 0.37 V off, where predicting no shift gives 0.29, though the three came out in the measured order. From the stack with no layer, which wasn't the check's zero, they were 0.20 V off. The measured values were interpolated or scaled from other doses, and the other elements and quantities are unchecked at this one. Measured with Mg alone, in other stacks: −0.2 V (Ritzenthaler et al., ICICDT 2015) and −0.5 V (Sato et al., VLSI Symposium 2008), both at unknown doses. No measured shift was compared for Po.", "limits": "There is no silicon channel, gate metal or fixed charge, and the layer was put at the interface by hand. The potentials have no explicit long-range electrostatics. PET-MAD's energies favour large dipoles more than r²SCAN's do, so it probably exaggerates differences between layers. The slab's free faces can set its gap. The melt's height is fixed by an assumed volume for each oxide, which the added thickness mostly repeats.", "note": "This is one small glass. Its step scatters from glass to glass by 0.6 to 1.2 V, depending on the layer, so only the mean of many is a prediction. A state's shares are as the DFT code divides it among the atoms, and another division would give other shares.", "zero_of_the_shifts": "The blank only adds HfO₂ to HfO₂, which should shift nothing, yet its vacuum step lies 0.41 ± 0.05 V from that of the stack with no layer, for an unknown cause. So the zero of these shifts is unsure by about that much, and those from the blank were mostly more negative than the measured ones.", "threshold_shift_of_all_cells_V": {"mean": -0.661, "standard_error": 0.072, "cells": 127, "mean_from_the_stack_with_no_layer": -0.252}, "r2SCAN": {"vacuum_step_hafnia_less_silica_eV": -0.469, "slab_gap_eV": 2.639, "highest_filled_state_shares": {"O": 0.95, "Si": 0.0, "Hf": 0.04, "Mg": 0.0, "Po": 0.0}, "lowest_empty_state_shares": {"O": 0.48, "Si": 0.01, "Hf": 0.07, "Mg": 0.0, "Po": 0.44}, "threshold_shift_V": -0.579, "largest_force_left_eV_per_angstrom": 1.025, "dopants": {"Mg": {"effective_coordination_number": 4.51, "oxygen_bond_angstrom": 2.04, "share_of_its_oxygens_on_Si": 0.54, "share_of_its_oxygens_on_Hf": 0.54}, "Po": {"effective_coordination_number": 3.84, "oxygen_bond_angstrom": 2.101, "share_of_its_oxygens_on_Si": 0.36, "share_of_its_oxygens_on_Hf": 0.55}}, "Si_O_Si_bridges": 39, "oxygens_on_one_Si": 18, "O_O_bonds": 0}, "structure_from_the_learned_potentials": {"cell_angstrom": [10.5, 10.5, 30.0], "elements": "O O Si O O Si O O O O Si Si O Si O O Si Si Si O Si O O O Si Si O O O O Si Si O O O O Si O O O O O Si O Si Si O Si O O O O Si O O O O O O O O Si O Si Si Si O O Si O O O O O Hf O O O O O O Hf Hf Hf Hf O Hf Hf O O O O O O O Hf O Hf O O O O O O Hf O Hf Hf O O Hf O Hf O O O O O Hf Hf Hf O O Hf O O O Hf O O O Hf Hf O O Hf O O O O Hf Hf O O Mg O Mg O Po Mg O O O O O O Mg O Po O O Mg O Po O Po O O O O Po Po Mg O", "tags": "100111001101111001110010100101000110100000010100001100010110011111110101211221212111122111112222212112211222112221221111111122221112212212112222111111111111111111111111111111", "positions_angstrom": [[0.502, 8.97, 10.384], [4.109, 6.675, 7.425], [1.584, 4.051, 7.948], [0.546, 1.204, 11.108], [8.793, 7.44, 15.631], [2.2, 5.681, 10.643], [2.352, 7.379, 5.671], [8.678, 5.124, 7.565], [7.559, 6.124, 10.631], [8.245, 3.787, 9.519], [1.629, 8.667, 6.392], [0.364, 10.162, 11.482], [1.29, 9.774, 12.754], [1.87, 8.545, 9.589], [6.696, 9.92, 12.345], [1.655, 8.47, 8.018], [7.398, 9.168, 8.481], [2.645, 9.752, 13.594], [7.864, 10.424, 11.341], [6.316, 3.831, 11.2], [3.836, 0.393, 6.25], [2.869, 3.189, 7.48], [9.17, 5.878, 12.915], [0.127, 3.354, 7.784], [1.48, 3.347, 14.259], [7.943, 5.652, 6.201], [7.91, 9.407, 5.381], [2.811, 9.802, 9.864], [6.96, 10.434, 7.561], [2.54, 7.12, 9.961], [5.672, 6.67, 7.844], [6.789, 10.482, 5.94], [5.194, 10.15, 5.7], [3.38, 1.872, 10.211], [1.416, 4.137, 18.707], [5.534, 3.272, 6.606], [5.225, 9.46, 11.698], [0.074, 8.82, 5.904], [6.182, 8.06, 8.54], [6.534, 6.389, 6.513], [7.602, 4.289, 5.329], [2.514, 9.981, 5.998], [3.943, 3.288, 6.25], [5.403, 7.854, 11.769], [9.007, 8.393, 6.107], [6.842, 2.575, 12.213], [3.984, 0.674, 7.855], [2.973, 6.073, 6.419], [8.116, 2.613, 7.231], [3.692, 1.853, 5.496], [0.963, 6.15, 11.615], [1.69, 4.482, 9.538], [9.042, 3.619, 8.079], [3.614, 4.779, 5.596], [7.008, 1.477, 5.296], [5.722, 6.918, 16.695], [8.846, 6.849, 5.554], [0.09, 3.764, 11.736], [5.202, 9.407, 15.185], [8.65, 8.45, 7.705], [5.913, 5.393, 8.813], [3.828, 0.528, 9.524], [7.683, 1.531, 11.197], [0.078, 5.153, 12.532], [6.965, 4.752, 9.971], [5.668, 4.037, 15.425], [6.009, 2.417, 15.497], [3.342, 4.925, 11.406], [7.038, 2.917, 6.065], [7.868, 9.631, 9.941], [1.665, 5.462, 7.17], [5.156, 10.323, 10.3], [0.499, 5.998, 24.698], [1.551, 0.851, 18.706], [0.075, 2.468, 19.21], [8.139, 7.739, 22.689], [5.419, 0.744, 22.884], [2.695, 8.303, 14.299], [8.184, 2.487, 24.644], [1.36, 7.745, 19.078], [0.494, 2.498, 24.703], [2.74, 7.818, 20.587], [0.143, 5.998, 19.345], [2.692, 4.846, 17.114], [5.299, 6.123, 19.495], [0.492, 9.501, 24.704], [6.892, 4.238, 24.271], [7.97, 7.746, 20.578], [9.387, 4.249, 19.069], [6.717, 7.589, 18.937], [2.554, 2.928, 13.15], [4.033, 9.501, 21.103], [8.14, 4.236, 22.686], [8.184, 9.484, 24.65], [5.419, 4.244, 22.881], [1.641, 7.749, 24.275], [0.169, 0.746, 22.887], [7.929, 0.747, 20.55], [2.889, 7.755, 22.688], [3.98, 2.568, 21.04], [9.297, 2.482, 20.988], [8.139, 0.736, 22.691], [5.419, 7.747, 22.883], [10.403, 9.364, 17.168], [0.184, 9.41, 19.347], [0.167, 7.748, 22.888], [4.304, 2.494, 23.17], [6.89, 7.739, 24.274], [9.389, 0.631, 19.121], [0.176, 2.278, 14.158], [1.639, 0.748, 24.278], [8.189, 5.983, 24.644], [9.555, 2.493, 23.173], [6.866, 2.432, 20.164], [5.743, 2.492, 24.698], [2.935, 9.5, 24.649], [6.715, 4.805, 18.673], [3.799, 4.788, 18.872], [2.721, 4.183, 20.547], [4.812, 0.809, 14.797], [7.888, 4.239, 20.463], [6.889, 9.545, 20.648], [3.037, 6.619, 16.231], [2.854, 0.811, 20.517], [2.89, 4.247, 22.685], [2.94, 5.999, 24.639], [2.937, 2.502, 24.647], [9.557, 5.993, 23.172], [7.134, 4.678, 15.855], [1.979, 3.314, 15.833], [6.765, 5.967, 20.937], [9.553, 9.496, 23.176], [6.888, 0.739, 24.276], [4.076, 1.198, 16.657], [5.746, 5.992, 24.695], [4.307, 5.995, 23.167], [9.313, 5.975, 21.004], [0.169, 4.243, 22.887], [9.399, 9.412, 21.029], [4.428, 0.604, 19.204], [1.644, 4.246, 24.273], [4.302, 9.496, 23.174], [5.742, 9.492, 24.702], [2.89, 0.753, 22.692], [8.833, 0.271, 17.214], [5.193, 4.726, 14.048], [9.69, 2.17, 12.241], [8.385, 0.854, 15.408], [7.479, 7.024, 12.424], [1.882, 2.747, 11.118], [4.05, 5.978, 21.107], [6.908, 0.466, 18.12], [1.492, 2.489, 20.674], [4.479, 4.214, 16.507], [10.211, 2.029, 17.076], [1.553, 5.895, 20.759], [1.995, 1.331, 16.709], [2.754, 0.458, 14.689], [9.009, 2.699, 15.417], [0.817, 4.846, 14.002], [0.5, 6.054, 17.175], [5.355, 9.329, 19.455], [1.597, 9.631, 20.738], [5.507, 1.934, 18.102], [5.484, 2.044, 12.914], [4.506, 7.376, 14.984], [4.039, 10.018, 12.722], [9.372, 7.68, 19.087], [9.298, 10.145, 12.05], [4.143, 7.766, 19.182], [0.254, 7.698, 15.969], [7.557, 6.243, 17.194], [4.293, 3.771, 12.567], [8.077, 2.923, 13.2]]}, "structure_after_r2SCAN": {"cell_angstrom": [10.5, 10.5, 30.0], "elements": "O O Si O O Si O O O O Si Si O Si O O Si Si Si O Si O O O Si Si O O O O Si Si O O O O Si O O O O O Si O Si Si O Si O O O O Si O O O O O O O O Si O Si Si Si O O Si O O O O O Hf O O O O O O Hf Hf Hf Hf O Hf Hf O O O O O O O Hf O Hf O O O O O O Hf O Hf Hf O O Hf O Hf O O O O O Hf Hf Hf O O Hf O O O Hf O O O Hf Hf O O Hf O O O O Hf Hf O O Mg O Mg O Po Mg O O O O O O Mg O Po O O Mg O Po O Po O O O O Po Po Mg O", "tags": "100111001101111001110010100101000110100000010100001100010110011111110101211221212111122111112222212112211222112221221111111122221112212212112222111111111111111111111111111111", "positions_angstrom": [[0.515, 8.952, 10.394], [4.109, 6.675, 7.425], [1.584, 4.051, 7.948], [0.383, 1.234, 10.79], [8.509, 7.875, 15.301], [2.299, 5.752, 10.573], [2.352, 7.379, 5.671], [8.678, 5.124, 7.565], [7.438, 5.828, 10.776], [8.258, 3.726, 9.509], [1.629, 8.667, 6.392], [0.353, 10.238, 11.369], [1.386, 10.121, 12.601], [1.879, 8.594, 9.576], [6.723, 9.831, 12.315], [1.655, 8.47, 8.018], [7.398, 9.168, 8.481], [2.72, 10.012, 13.451], [7.913, 10.31, 11.352], [6.139, 3.515, 10.809], [3.836, 0.393, 6.25], [2.869, 3.189, 7.48], [9.168, 6.044, 12.785], [0.127, 3.354, 7.784], [1.385, 3.342, 13.88], [7.943, 5.652, 6.201], [7.91, 9.407, 5.381], [2.726, 9.922, 9.85], [6.96, 10.434, 7.561], [2.622, 7.21, 9.925], [5.672, 6.67, 7.844], [6.789, 10.482, 5.94], [5.194, 10.15, 5.7], [3.483, 1.903, 10.257], [1.493, 4.312, 18.091], [5.534, 3.272, 6.606], [5.29, 9.324, 11.64], [0.074, 8.82, 5.904], [6.182, 8.06, 8.54], [6.534, 6.389, 6.513], [7.602, 4.289, 5.329], [2.514, 9.981, 5.998], [3.943, 3.288, 6.25], [5.426, 7.735, 11.77], [9.007, 8.393, 6.107], [6.79, 2.523, 11.974], [3.984, 0.674, 7.855], [2.973, 6.073, 6.419], [8.116, 2.613, 7.231], [3.692, 1.853, 5.496], [1.042, 6.197, 11.518], [1.751, 4.476, 9.525], [9.042, 3.619, 8.079], [3.614, 4.779, 5.596], [7.008, 1.477, 5.296], [5.632, 6.829, 16.479], [8.846, 6.849, 5.554], [-0.039, 3.892, 11.455], [5.176, 9.62, 15.406], [8.65, 8.45, 7.705], [5.913, 5.393, 8.813], [3.862, 0.53, 9.521], [7.701, 1.411, 11.131], [0.007, 5.242, 12.317], [6.903, 4.624, 9.875], [5.852, 4.339, 14.728], [6.279, 2.841, 15.124], [3.554, 5.093, 11.222], [7.038, 2.917, 6.065], [7.912, 9.562, 9.936], [1.665, 5.462, 7.17], [5.153, 10.222, 10.247], [0.63, 6.11, 24.076], [1.663, 0.976, 18.107], [0.144, 2.603, 18.637], [8.271, 7.852, 22.067], [5.55, 0.856, 22.262], [2.567, 8.691, 14.365], [8.315, 2.6, 24.021], [1.428, 7.84, 18.463], [0.625, 2.61, 24.081], [2.817, 7.913, 19.977], [0.22, 6.122, 18.729], [2.763, 4.91, 16.507], [5.373, 6.244, 18.802], [0.623, 9.613, 24.082], [7.023, 4.351, 23.648], [8.075, 7.906, 20.004], [9.472, 4.376, 18.488], [6.835, 7.789, 18.333], [2.443, 3.005, 12.728], [4.119, 9.583, 20.494], [8.271, 4.349, 22.063], [8.315, 9.596, 24.027], [5.55, 4.356, 22.258], [1.773, 7.862, 23.653], [0.3, 0.858, 22.265], [8.052, 0.862, 19.946], [3.02, 7.867, 22.066], [4.138, 2.71, 20.308], [9.414, 2.596, 20.355], [8.27, 0.848, 22.069], [5.55, 7.859, 22.26], [10.473, 9.523, 16.556], [0.285, 9.517, 18.733], [0.298, 7.861, 22.266], [4.435, 2.607, 22.548], [7.021, 7.852, 23.652], [9.552, 0.718, 18.575], [0.054, 2.322, 13.764], [1.771, 0.861, 23.656], [8.32, 6.096, 24.022], [9.686, 2.605, 22.55], [6.927, 2.611, 19.834], [5.874, 2.604, 24.076], [3.066, 9.612, 24.026], [6.812, 4.835, 18.106], [3.968, 4.775, 18.14], [2.821, 4.312, 19.923], [5.067, 1.032, 14.756], [8.006, 4.422, 19.918], [6.986, 9.681, 20.059], [2.873, 6.855, 16.089], [2.928, 0.895, 19.922], [3.021, 4.359, 22.062], [3.071, 6.111, 24.017], [3.068, 2.614, 24.024], [9.688, 6.105, 22.55], [7.183, 5.251, 15.04], [1.953, 3.296, 15.422], [6.857, 6.146, 20.271], [9.684, 9.608, 22.553], [7.02, 0.851, 23.653], [4.279, 1.757, 16.333], [5.877, 6.105, 24.072], [4.438, 6.108, 22.544], [9.419, 6.108, 20.387], [0.3, 4.356, 22.264], [9.504, 9.509, 20.413], [4.551, 0.704, 18.672], [1.776, 4.358, 23.651], [4.434, 9.608, 22.551], [5.873, 9.604, 24.079], [3.021, 0.865, 22.069], [8.876, 0.442, 16.699], [5.774, 4.795, 13.099], [9.549, 2.289, 11.857], [8.205, 0.962, 14.92], [7.1, 6.347, 12.663], [1.732, 2.722, 10.85], [4.167, 6.046, 20.424], [7.123, 0.949, 17.799], [1.616, 2.623, 20.063], [4.389, 4.664, 15.326], [10.04, 2.188, 16.59], [1.659, 6.005, 20.135], [2.285, 1.437, 16.265], [3.004, 0.78, 14.426], [8.864, 2.808, 14.993], [0.751, 4.859, 13.763], [0.215, 6.24, 16.542], [5.415, 9.43, 18.927], [1.692, 9.735, 20.117], [5.61, 2.314, 18.101], [5.473, 1.987, 12.747], [4.369, 7.725, 15.005], [4.136, 9.899, 12.652], [9.413, 7.796, 18.449], [9.353, 10.116, 12.048], [4.215, 7.887, 18.563], [0.068, 7.868, 15.377], [7.689, 6.528, 16.774], [4.245, 3.52, 11.92], [7.998, 3.147, 12.827]]}, "run_times": ["melt and quench of 2 cells with the learned potential PET-MAD, 64 runs (174 atoms): 2,159 to 5,844 s each on 4 vCPUs (AMD EPYC, Intel Xeon).", "r²SCAN relaxation, 128 runs (174 atoms): 508 to 2,954 s each on 16 vCPUs (AMD EPYC, Intel Xeon).", "HSE06 single point, 4 runs (174 atoms): 959 to 1,443 s each on 16 vCPUs (AMD EPYC)."]}